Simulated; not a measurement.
{"formula": "TlCuSe2", "space_group": "I-42d", "property": "relaxed structure and formation energy", "method": {"name": "r²SCAN", "program": "dft", "known_error": "On compounds other than oxides and halides in our tests, it missed measured formation enthalpies by 0.06 eV per atom and volumes by 1.6% on average. Its competing phases and elements may have used any of our builds. Put on one zero, their energies agreed within 0.13 meV per atom in nine of ten, but about one magnetic run in fifty ended in another state."}, "notes": ["The values with spin–orbit coupling rest on a further run, with no atom moved. All the others leave it out.", "The hull is built from a list of measured and predicted phases of these elements, in the same method. Most of those were relaxed by a learned potential and then loosely by DFT, which in a few left the potential's cell as it was.", "In our tests the cohesive energies of 22 transition metals missed by 0.4 eV per atom on average, and a compound carries its elements' errors in proportion.", "Without spin–orbit coupling, which lowers free atoms of Tl, Pb, Bi and Po, the cohesive energy is too high.", "The formation energy is relative to hcp Tl, fcc Cu and trigonal Se.", "Our list of phases has no other structure of this formula, so none was compared.", "r²SCAN puts Cu's and Ag's filled d levels too high, so such a compound's gap is typically 0.6 to 1.1 eV too narrow, and can close."], "caution": "Some of these results are doubtful; see the notes after them.", "values": {"formation_energy_eV_per_atom": -0.303, "energy_above_hull_meV_per_atom": 0, "cohesive_energy_eV_per_atom": 3.06, "band_gap_eV": 0.0, "states_at_fermi_level_per_eV_per_atom": 0.03, "unenhanced_sommerfeld_coefficient_mJ_per_K2_per_mol_of_atoms": 0.06, "density_g_per_cm3": 6.88, "volume_Å3_per_atom": 25.69, "magnetic_order": "none", "formation_energy_with_spin_orbit_eV_per_atom": -0.296, "band_gap_with_spin_orbit_eV": 0.0, "states_at_fermi_level_with_spin_orbit_per_eV_per_atom": 0.016, "dimensions_of_bonding": 3, "is_polar": false, "nearest_neighbours_Å": {"Cu–Se": 2.41, "Tl–Se": 2.72}, "neighbours": {"Tl": "4 Se at 2.72 Å [TlSe₄ tetrahedron, angles 107 to 114°]", "Cu": "4 Se at 2.41 Å [CuSe₄ tetrahedron, angles 104 to 112°]", "Se": "2 Cu at 2.41 Å (120° apart) and 2 Tl at 2.72 Å"}, "lowest_mixture_of_other_formulas": [{"formula": "TlCu2Se3", "space_group": "Cc", "share_of_atoms": 0.75, "formation_energy_eV_per_atom": -0.277, "structure_is_from": "OQMD"}, {"formula": "TlSe", "space_group": "I4/mcm", "share_of_atoms": 0.25, "formation_energy_eV_per_atom": -0.377, "structure_is_from": "the Materials Project"}], "energy_above_that_mixture_meV_per_atom": -1}, "measured": ["Measured at an unlisted temperature: a = 5.844 Å and c = 11.623 Å (Hahn et al., Zeitschrift für anorganische und allgemeine Chemie 271, 153, 1953; COD 1542209). The relaxed volume is 3.6% larger. In the measured cell, the relaxed fractional coordinates put every atom within 0.16 Å of its measured place. One Tl atom's 4 nearest Se in the measured crystal lie at a mean of 2.60 Å, and in the relaxed one the same atoms lie at a mean of 2.72 Å. One Cu atom's 4 nearest Se in the measured crystal lie at a mean of 2.46 Å, and in the relaxed one the same atoms lie at a mean of 2.41 Å. Either the calculation or the measurement may be at fault, since published coordinates are often much less sure than the cell.", "The measured enthalpy of formation is −0.254 eV per atom, at 298 K, by electromotive force measurements, taken here to be of the form with space group I-42d (quoted by Babanly et al., Kimya Problemleri, 2024).", "The measured standard entropy is 44 ± 1.3 J/(K·mol of atoms), at 298 K, by electromotive force measurements (quoted by Babanly et al., Kimya Problemleri, 2024).", "A measured enthalpy of formation is usually for about 298 K, and from the elements in their standard states. It includes zero-point motion and the heat that the compound and its elements take up from 0 K, which a calculated formation energy leaves out.", "Measured: density 7.11 g/cm³ (chalcopyrite, low-temperature form).", "Measured: density 7.08 g/cm³ (chalcopyrite).", "Measured: density 7.11 g/cm³ (chalcopyrite, L.T.).", "Measured: formation enthalpy -97.22 kJ/mol (298 K, EMF with liquid electrolyte).", "Measured: formation enthalpy -97.2 kJ/mol (298 K, EMF).", "Measured: formation enthalpy -98 kJ/mol (at 298 K, by electromotive force measurements).", "Measured: volume 24.81 Å³/atom (diffraction)."], "structure": {"cell": {"a": 5.891, "c": 11.845}, "sites": [["Tl", "4a", 0, 0, 0], ["Cu", "4b", 0, 0, 0.5], ["Se", "8d", 0.2961, 0.25, 0.125]], "relaxed_in": "r²SCAN", "before_relaxation": {"source": "a measured one from the Crystallography Open Database", "space_group": "I-42d", "cell": {"a": 5.844, "c": 11.623}, "sites": [["Tl", "4a", 0, 0, 0], ["Cu", "4b", 0, 0, 0.5], ["Se", "8d", 0.27, 0.25, 0.125]]}}, "notes_on_the_results": {"notes": ["DFT reaches this structure both by itself and after a learned potential has taken the relaxation's first steps. No distortion of lower symmetry was looked for, except any that an order of spins or orbitals brings, so the crystal may be unstable against one.", "The states at the Fermi level are averaged over about 0.1 eV. Its bands overlap so little that this average may be what gives it most of them, so they and the Sommerfeld coefficient are only rough.", "Through its 4 Se, Tl shares corners with 4 Tl (Tl–Se–Tl 100°) and 8 Cu. Through its 4 Se, Cu shares corners with 8 Tl and 4 Cu (Cu–Se–Cu 120°).", "The relaxed crystal is itself among the listed phases, one from the Materials Project, and the Materials Project or the COD lists a sample in its space group.", "No lower state came from starting with parallel spins.", "Any gap is under 0.05 eV, as the valence and conduction bands touch or nearly do.", "With spin–orbit coupling any gap is at most 0.04 eV."]}, "run_times": {"relaxation_and_ground_state": ["r²SCAN single point, 6 runs (8 atoms): from 9 s (147 k-points, light settings) to 25 s (432 k-points) on 4 vCPUs, summing to 83 s.", "r²SCAN relaxation, 2 runs (8 atoms, 4 steps): 10 s (75 k-points) and 16 s (200 k-points) on 4 vCPUs (Intel Xeon).", "r²SCAN single point with band energies, 2 runs (8 atoms, 245 k-points): 18 s (bands at 3 k-points) and 39 s (bands at 105 k-points) on 4 vCPUs (Intel Xeon).", "r²SCAN single point with band energies (8 atoms, 245 k-points, bands at 336 k-points): 32 s on 16 vCPUs (AMD EPYC).", "r²SCAN single point with density of states (8 atoms, 5×5×5 k-mesh, 10×10×10 k-mesh for the density of states): 53 s on 4 vCPUs (Intel Xeon).", "r²SCAN+SOC single point with density of states (8 atoms, 5×5×5 k-mesh, 10×10×10 k-mesh for the density of states): 60 s on 16 vCPUs (AMD EPYC).", "r²SCAN+SOC single point with band energies (8 atoms, 5×5×5 k-mesh, bands at 10 k-points): 31 s on 16 vCPUs (Intel Xeon).", "Together these used 47 vCPU-minutes."]}}